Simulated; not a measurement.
{"formula": "PdS2", "space_group": "C2/m", "property": "lattice thermal conductivity", "of": {"temperature_K": 600}, "method": {"name": "the phonons' Boltzmann equation with three-phonon, four-phonon and isotope scattering, and wave-like tunnelling between branches, on forces from r²SCAN+rVV10", "program": "The DFT code, phono3py 4.13 and FourPhonon 1.3, with our own scripts for the force constants", "known_error": "In our test of r²SCAN+rVV10 near 300 K on 14 crystals of layers or chains, and none of molecules, it was typically a factor of 1.4 from the measured value, and mostly too high."}, "notes": ["The conductivity is a mean over directions, for the perfect lattice as it is at 0 K, whether or not that survives to this temperature.", "The force constants were fitted to the forces in 158 randomly displaced supercells, without the long-range forces of Born charges, for which the crystal's gap in r²SCAN+rVV10 is too narrow.", "Across weak bonds the value is the least sure: in three layered crystals, other random supercells moved it by 11 to 24%, and the ratio of the best direction to the worst by up to 37%.", "The strongest bonds set the cubic forces' share, which says little of a loosely held atom.", "The carriers' medians are weighted by the heat that each mode carries, and that of the free path needn't be the product of the other two. These medians follow whichever modes still carry the heat, so more scattering can raise them.", "The carriers' speed along a direction is only its part that way, and the figures that name no direction are of the mean.", "Branches are counted from the lowest at each wavevector.", "The phonons' mesh has 1,170 wavevectors, and a listed mode's share of the heat is that of all its equivalent wavevectors together. The modes nearest Γ also stand for the longer waves that the mesh misses, so their shares, and those of the lowest frequencies, depend on the mesh. The four-phonon rates are sampled at random, so the lifetime and share of a mode that is scattered mostly that way can be far off.", "Tunnelling between branches is in the conductivity, and is left out of the shares of the heat and of the medians.", "The grains' walls are taken to scatter every phonon. The values by axis within one grain include tunnelling.", "An element's sites are numbered in the order in which the structure lists them.", "Wavevectors q are in the reciprocal axes of the conventional cell."], "caution": "Some of these results are doubtful; see the notes after them.", "values": {"conductivity_W_per_m_K": 7.3, "conductivity_by_axis_W_per_m_K": {"a": 0.58, "b": 15, "c": 6.2}, "isotopically_pure_conductivity_W_per_m_K": 7.4, "conductivity_in_100_nm_grains_W_per_m_K": 5.8, "conductivity_by_axis_within_one_100_nm_grain_W_per_m_K": {"a": 0.43, "b": 12, "c": 4.9}, "frequency_below_which_heat_is_carried_in_100_nm_grains_cm-1": {"50%": 80, "90%": 153}, "percent_of_heat_by_the_lowest_three_branches_in_100_nm_grains": 25, "lattice_thermal_diffusivity_mm2_per_s": 3.4, "isochoric_heat_capacity_MJ_per_m3_K": 2.13, "heat_carriers": {"median_free_path_nm": 18, "median_speed_km_per_s": 2.6, "median_lifetime_ps": 5.6, "percent_of_heat_capacity_that_carries_half_the_heat": 4.5}, "heat_carriers_along_the_best_direction": {"median_speed_km_per_s": 2.5, "median_lifetime_ps": 5.2, "percent_of_heat_capacity_that_carries_half_the_heat": 3.5}, "heat_carriers_along_the_worst_direction": {"median_speed_km_per_s": 1.2, "median_lifetime_ps": 18, "percent_of_heat_capacity_that_carries_half_the_heat": 0.13}, "frequency_below_which_heat_is_carried_cm-1": {"50%": 76, "90%": 146}, "percent_of_heat_by_frequency_cm-1": {"0 to 20": 4, "20 to 40": 16, "40 to 60": 15, "60 to 80": 20, "80 to 100": 13, "100 to 120": 13, "120 to 140": 7, "140 to 160": 5, "160 to 180": 2, "over 180": 4}, "percent_of_heat_by_branch": {"1": 7, "2": 11, "3": 10, "4": 18, "5": 12, "6": 9, "7 to 27": 32}, "modes_that_carry_the_most_heat": [{"branch": 4, "at": "q = (0, 0, 1/13)", "equivalent_wavevectors": 2, "frequency_cm-1": 29, "speed_km_per_s": 4.8, "lifetime_ps": 48, "percent_of_heat": 1.5}, {"branch": 3, "at": "q = (0, 1/15, 0)", "equivalent_wavevectors": 2, "frequency_cm-1": 35, "speed_km_per_s": 5.3, "lifetime_ps": 36, "percent_of_heat": 1.5}, {"branch": 2, "at": "q = (0, 1/15, 1/13)", "equivalent_wavevectors": 4, "frequency_cm-1": 25, "speed_km_per_s": 3.0, "lifetime_ps": 61, "percent_of_heat": 1.3}, {"branch": 3, "at": "q = (1/3, 1/15, 0)", "equivalent_wavevectors": 4, "frequency_cm-1": 36, "speed_km_per_s": 4.3, "lifetime_ps": 21, "percent_of_heat": 0.9}, {"branch": 2, "at": "q = (1/3, 1/15, −1/13)", "equivalent_wavevectors": 4, "frequency_cm-1": 25, "speed_km_per_s": 2.9, "lifetime_ps": 42, "percent_of_heat": 0.7}, {"branch": 2, "at": "q = (0, 0, 1/13)", "equivalent_wavevectors": 2, "frequency_cm-1": 20, "speed_km_per_s": 3.3, "lifetime_ps": 49, "percent_of_heat": 0.7}, {"branch": 2, "at": "q = (1/3, 1/15, 0)", "equivalent_wavevectors": 4, "frequency_cm-1": 24, "speed_km_per_s": 3.4, "lifetime_ps": 24, "percent_of_heat": 0.7}, {"branch": 4, "at": "q = (1/3, 0, −1/13)", "equivalent_wavevectors": 2, "frequency_cm-1": 31, "speed_km_per_s": 4.5, "lifetime_ps": 28, "percent_of_heat": 0.6}], "heat_capacity_weighted_anharmonic_linewidth_percent_of_frequency": 2.5, "that_linewidth_without_four_phonon_scattering_percent": 1.1, "cubic_forces_at_classical_thermal_displacements_percent_of_harmonic": 26, "four_phonon_percent_of_heat_carrying_phonons_scattering": 20, "tunnelling_percent_of_conductivity": 2}, "structure": {"cell": {"a": 22.375, "b": 3.468, "c": 4.369, "beta": 92.12}, "sites": [["Pd", "2a", 0, 0, 0], ["Pd", "4i", 0.3317, 0, 0.4786], ["S", "4i", 0.1375, 0, 0.8437], ["S", "4i", 0.2013, 0, 0.2077], ["S", "4i", 0.4685, 0, 0.6698]], "relaxed_in": "r²SCAN+rVV10", "starting_structure": "a calculated one from the Alexandria database"}, "ground_state": {"method": "r²SCAN+rVV10", "program": "dft", "energy_above_hull_meV_per_atom": 57, "magnetic_order": "none"}, "notes_on_the_results": {"notes": ["The conductivity would be 41% higher without four-phonon scattering, and 19% lower in the relaxation-time approximation. The rise without four-phonon scattering is more than those collisions' share suggests, partly since it rests on modes with little other scattering, which are sampled coarsely.", "Our own correction for the longest sound waves, which phono3py's mesh samples poorly, gives 5% of the conductivity.", "By the fitted force constants, the lowest optical mode at Γ is 14 cm⁻¹, moving the atoms mostly along b, with 64% of its kinetic energy on Pd (43% on Pd1 and 21% on Pd2) and 36% on S (24% on S3); and the lowest mode of the waves that double the cell, at the zone-boundary point q = (1, 0, 0), is 9 cm⁻¹, moving the atoms mostly along b, with 63% of its kinetic energy on Pd (32% on Pd1 and 32% on Pd2) and 37% on S (18% on S3). Under 40 cm⁻¹ the fit can be off by tens of cm⁻¹, and can hide a weak instability. A mode can be low because its atoms are heavy, so these shares needn't show which atom is held most loosely.", "In its harmonic spectrum, by frozen waves, a mode at Γ or on the zone's boundary is too soft, beside the calculation's noise, to be sure of its frequency or that it's real.", "The remaining notes are on the crystal's structure and ground state.", "The crystal lies 57 meV per atom above another structure of this formula, a measured one (COD 2310589) in space group Pbca.", "In r²SCAN+rVV10, a gap as narrow as this crystal's is often half the real one, or less."]}, "run_times": {"this_property": ["Drawing of randomly displaced supercells: 1 s on 4 vCPUs (AMD EPYC).", "r²SCAN+rVV10 single point, 162 runs: from 8 s (27 atoms, 28 k-points) to 37 s (45 atoms, 42 k-points) on 16 vCPUs (AMD EPYC), summing to 51 min.", "phono3py and FourPhonon, phonon Boltzmann transport with three-phonon scattering and randomly sampled four-phonon processes, after a fit of force constants to given forces (9 atoms, 1,170 three-phonon q-points): 6.4 min on 16 vCPUs (AMD EPYC).", "Together these used 15 vCPU-hours."]}}